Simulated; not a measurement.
{"formula": "C8H5KO4", "space_group": "Pca2_1", "property": "phonon spectrum", "method": {"name": "harmonic phonons by finite displacements in r²SCAN+rVV10", "program": "The DFT code for the forces and phonopy 4.13 for the interpolation, with our own scripts for the force constants and sums", "known_error": "In our tests of r²SCAN on insulators without moments, the highest optical frequency at Γ, without any longitudinal shift, was typically 1.3% from the measured one (91 crystals) and the entropy at 298 K 1.2% (62), with nine in ten within about 6 and 4%, but one soft polar mode was 30% too low."}, "notes": ["The force constants are from frozen waves at 8 distinct wavevectors, on a superlattice that is at least 12 Å across.", "The LO–TO splitting is from Born charges and ε∞ found by perturbation theory with r²SCAN.", "The sums over the modes are given whether or not the crystal survives to each temperature, and leave out anharmonicity and thermal expansion.", "An instability between the calculated wavevectors could be missed, as could a weak one to a uniform strain.", "The Debye temperature is that of a Debye spectrum with the same mean frequency, and can lie far from the usual one, which rests on the sound waves.", "The dispersion's lines are in the reciprocal axes of the conventional cell, and run from Γ up to the wave that doubles the primitive cell. A point with * is interpolated, which is least sure for the lowest branches, and can make a real mode imaginary. At ζ = 0 the longitudinal modes have their shift for that direction. Only the lowest and the highest modes are listed, and … stands for the rest.", "Wavevectors q are in the reciprocal axes of the conventional cell.", "The remaining notes are on the crystal's structure and ground state.", "The gap in r²SCAN+rVV10 is typically 20 to 30% too narrow, by our tests."], "caution": "Some of these results are doubtful; see the notes after them.", "values": {"has_imaginary_modes": null, "highest_frequency_cm-1": 3198, "optical_frequencies_at_gamma_cm-1": [46, 48, 57, 58, 64, 64, 66, 68, 73, 74, 76, 85, 87, 88, 90, 95, 98, 100, 101, 110, 117, 125, 125, 130, 131, 132, 134, 135, 137, 142, 148, 154, 154, 157, 162, 166, 169, 172, 187, 189, 189, 194, 196, 203, 207, 212, 217, 218, 218, 225, 228, 235, 243, 277, 280, 283, 283, 343, 344, 344, 349, 372, 375, 378, 380, 417, 420, 420, 423, 424, 430, 451, 455, 560, 562, 564, 566, 596, 599, 600, 601, 658, 659, 663, 664, 686, 689, 704, 704, 731, 731, 733, 733, 774, 781, 782, 788, 797, 806, 806, 806, 817, 818, 819, 820, 821, 821, 824, 825, 859, 861, 862, 863, 905, 909, 911, 913, 977, 986, 987, 988, 1019, 1020, 1022, 1022, 1057, 1058, 1060, 1060, 1097, 1098, 1100, 1101, 1160, 1162, 1162, 1163, 1163, 1165, 1171, 1171, 1172, 1175, 1176, 1176, 1179, 1180, 1181, 1182, 1286, 1288, 1288, 1290, 1300, 1304, 1314, 1321, 1362, 1362, 1363, 1363, 1403, 1408, 1408, 1408, 1458, 1460, 1463, 1464, 1468, 1469, 1474, 1475, 1505, 1506, 1508, 1508, 1586, 1590, 1590, 1598, 1599, 1599, 1603, 1614, 1624, 1624, 1624, 1625, 1669, 1674, 1683, 1699, 2455, 2465, 2469, 2474, 3160, 3160, 3160, 3161, 3174, 3174, 3175, 3175, 3185, 3185, 3186, 3186, 3197, 3197, 3197, 3198], "frequencies_at_zone_boundary_cm-1": {"q = (0, 1/2, 0)": [22, 25, 28, 29, 41, 47, 60, 62, 65, 68, 69, 72, 78, 81, 84, 85, 89, 89, 92, 100, 101, 104, 104, 116, 118, 125, 132, 133, 133, 135, 140, 141, 145, 147, 153, 156, 157, 159, 164, 168, 174, 186, 189, 194, 198, 200, 201, 204, 212, 216, 218, 220, 226, 227, 233, 244, 278, 280, 282, 284, 343, 344, 345, 349, 372, 375, 379, 380, 417, 420, 420, 424, 424, 430, 452, 453, 561, 562, 565, 566, 596, 599, 600, 601, 658, 660, 663, 664, 686, 688, 704, 704, 731, 731, 733, 733, 774, 781, 781, 788, 798, 806, 806, 806, 818, 819, 819, 820, 821, 821, 824, 825, 859, 861, 862, 863, 905, 909, 911, 913, 977, 986, 987, 988, 1019, 1020, 1022, 1022, 1057, 1058, 1060, 1060, 1097, 1099, 1100, 1101, 1161, 1162, 1162, 1163, 1163, 1165, 1171, 1172, 1172, 1175, 1176, 1176, 1179, 1180, 1181, 1182, 1286, 1288, 1288, 1290, 1301, 1302, 1315, 1320, 1362, 1362, 1363, 1363, 1408, 1408, 1408, 1409, 1458, 1461, 1463, 1464, 1468, 1468, 1474, 1475, 1505, 1506, 1508, 1508, 1586, 1590, 1591, 1597, 1598, 1599, 1603, 1621, 1624, 1624, 1625, 1625, 1669, 1674, 1699, 1702, 2455, 2469, 2475, 2477, 3160, 3160, 3160, 3161, 3174, 3174, 3175, 3175, 3185, 3185, 3186, 3186, 3197, 3197, 3197, 3198], "q = (1/2, 1/2, 0)": [33, 33, 40, 40, 47, 47, 54, 54, 62, 62, 67, 67, 74, 74, 83, 83, 91, 91, 93, 93, 102, 102, 117, 117, 122, 122, 130, 130, 138, 138, 139, 139, 150, 150, 154, 154, 165, 165, 167, 167, 173, 173, 181, 181, 196, 196, 207, 207, 214, 214, 221, 221, 229, 229, 235, 235, 278, 278, 292, 292, 344, 344, 349, 349, 369, 369, 383, 383, 418, 418, 422, 422, 426, 426, 457, 457, 563, 563, 564, 564, 598, 598, 600, 600, 658, 658, 664, 664, 688, 688, 703, 703, 731, 731, 733, 733, 780, 780, 783, 783, 801, 801, 806, 806, 818, 818, 820, 820, 821, 821, 825, 825, 860, 860, 863, 863, 907, 907, 912, 912, 982, 982, 987, 987, 1020, 1020, 1022, 1022, 1058, 1058, 1060, 1060, 1098, 1098, 1100, 1100, 1162, 1162, 1162, 1162, 1164, 1164, 1170, 1170, 1174, 1174, 1176, 1176, 1180, 1180, 1182, 1182, 1288, 1288, 1288, 1288, 1301, 1301, 1335, 1335, 1363, 1363, 1364, 1364, 1405, 1405, 1410, 1410, 1460, 1460, 1463, 1463, 1469, 1469, 1475, 1475, 1505, 1505, 1509, 1509, 1590, 1590, 1597, 1597, 1601, 1601, 1615, 1615, 1625, 1625, 1625, 1625, 1670, 1670, 1689, 1689, 2463, 2463, 2498, 2498, 3160, 3160, 3160, 3160, 3175, 3175, 3175, 3175, 3185, 3185, 3186, 3186, 3197, 3197, 3198, 3198], "q = (1/2, 0, 0)": [35, 35, 39, 39, 52, 52, 56, 56, 64, 64, 68, 68, 75, 75, 77, 77, 88, 88, 93, 93, 100, 100, 114, 114, 127, 127, 132, 132, 137, 137, 142, 142, 146, 146, 151, 151, 161, 161, 170, 170, 174, 174, 182, 182, 195, 195, 207, 207, 217, 217, 219, 219, 228, 228, 236, 236, 278, 278, 293, 293, 345, 345, 349, 349, 369, 369, 383, 383, 418, 418, 422, 422, 426, 426, 457, 457, 563, 563, 564, 564, 598, 598, 600, 600, 658, 658, 664, 664, 689, 689, 703, 703, 731, 731, 733, 733, 780, 780, 783, 783, 801, 801, 806, 806, 818, 818, 820, 820, 821, 821, 825, 825, 859, 859, 863, 863, 907, 907, 912, 912, 982, 982, 987, 987, 1020, 1020, 1022, 1022, 1058, 1058, 1060, 1060, 1098, 1098, 1100, 1100, 1162, 1162, 1162, 1162, 1164, 1164, 1170, 1170, 1174, 1174, 1176, 1176, 1180, 1180, 1182, 1182, 1288, 1288, 1289, 1289, 1301, 1301, 1338, 1338, 1363, 1363, 1364, 1364, 1405, 1405, 1410, 1410, 1460, 1460, 1463, 1463, 1469, 1469, 1475, 1475, 1505, 1505, 1509, 1509, 1590, 1590, 1598, 1598, 1601, 1601, 1614, 1614, 1625, 1625, 1625, 1625, 1670, 1670, 1688, 1688, 2464, 2464, 2503, 2503, 3160, 3160, 3160, 3160, 3175, 3175, 3175, 3175, 3185, 3185, 3186, 3186, 3197, 3197, 3198, 3198], "q = (0, 0, 1/2)": [37, 37, 49, 49, 55, 55, 56, 56, 73, 73, 74, 74, 83, 83, 88, 88, 97, 97, 102, 102, 107, 107, 113, 113, 126, 126, 127, 127, 132, 132, 139, 139, 143, 143, 149, 149, 154, 154, 164, 164, 179, 179, 184, 184, 196, 196, 202, 202, 215, 215, 217, 217, 232, 232, 235, 235, 282, 282, 283, 283, 344, 344, 346, 346, 374, 374, 375, 375, 417, 417, 423, 423, 441, 441, 442, 442, 563, 563, 564, 564, 598, 598, 601, 601, 660, 660, 660, 660, 695, 695, 696, 696, 733, 733, 733, 733, 779, 779, 785, 785, 803, 803, 806, 806, 817, 817, 818, 818, 824, 824, 825, 825, 861, 861, 862, 862, 908, 908, 912, 912, 981, 981, 988, 988, 1019, 1019, 1022, 1022, 1058, 1058, 1059, 1059, 1098, 1098, 1099, 1099, 1160, 1160, 1162, 1162, 1167, 1167, 1169, 1169, 1178, 1178, 1178, 1178, 1182, 1182, 1182, 1182, 1287, 1287, 1288, 1288, 1310, 1310, 1311, 1311, 1363, 1363, 1363, 1363, 1408, 1408, 1414, 1414, 1461, 1461, 1463, 1463, 1471, 1471, 1472, 1472, 1507, 1507, 1507, 1507, 1595, 1595, 1596, 1596, 1603, 1603, 1606, 1606, 1624, 1624, 1625, 1625, 1677, 1677, 1679, 1679, 2464, 2464, 2466, 2466, 3160, 3160, 3160, 3160, 3175, 3175, 3175, 3175, 3185, 3185, 3185, 3185, 3197, 3197, 3197, 3197], "q = (1/2, 0, 1/2)": [44, 44, 44, 44, 56, 56, 56, 56, 71, 71, 71, 71, 88, 88, 88, 88, 98, 98, 98, 98, 113, 113, 113, 113, 123, 123, 123, 123, 133, 133, 133, 133, 152, 152, 152, 152, 159, 159, 159, 159, 180, 180, 180, 180, 195, 195, 195, 195, 217, 217, 217, 217, 236, 236, 236, 236, 281, 281, 281, 281, 346, 346, 346, 346, 375, 375, 375, 375, 420, 420, 420, 420, 441, 441, 441, 441, 564, 564, 564, 564, 599, 599, 599, 599, 661, 661, 661, 661, 696, 696, 696, 696, 732, 732, 732, 732, 782, 782, 782, 782, 804, 804, 804, 804, 818, 818, 818, 818, 825, 825, 825, 825, 861, 861, 861, 861, 910, 910, 910, 910, 984, 984, 984, 984, 1021, 1021, 1021, 1021, 1059, 1059, 1059, 1059, 1099, 1099, 1099, 1099, 1161, 1161, 1161, 1161, 1168, 1168, 1168, 1168, 1177, 1177, 1177, 1177, 1182, 1182, 1182, 1182, 1288, 1288, 1288, 1288, 1311, 1311, 1311, 1311, 1363, 1363, 1363, 1363, 1410, 1410, 1410, 1410, 1462, 1462, 1462, 1462, 1471, 1471, 1471, 1471, 1507, 1507, 1507, 1507, 1595, 1595, 1595, 1595, 1606, 1606, 1606, 1606, 1624, 1624, 1624, 1624, 1677, 1677, 1677, 1677, 2469, 2469, 2469, 2469, 3160, 3160, 3160, 3160, 3175, 3175, 3175, 3175, 3185, 3185, 3185, 3185, 3197, 3197, 3197, 3197], "q = (0, 1/2, 1/2)": [44, 44, 45, 45, 50, 50, 59, 59, 67, 67, 76, 76, 85, 85, 91, 91, 100, 100, 101, 101, 109, 109, 113, 113, 119, 119, 128, 128, 133, 133, 138, 138, 145, 145, 147, 147, 154, 154, 164, 164, 178, 178, 189, 189, 197, 197, 198, 198, 216, 216, 216, 216, 234, 234, 235, 235, 281, 281, 283, 283, 345, 345, 345, 345, 374, 374, 375, 375, 417, 417, 423, 423, 441, 441, 441, 441, 563, 563, 563, 563, 598, 598, 601, 601, 660, 660, 660, 660, 695, 695, 696, 696, 733, 733, 733, 733, 779, 779, 785, 785, 803, 803, 806, 806, 817, 817, 817, 817, 824, 824, 825, 825, 861, 861, 861, 861, 908, 908, 912, 912, 981, 981, 988, 988, 1019, 1019, 1022, 1022, 1058, 1058, 1059, 1059, 1098, 1098, 1099, 1099, 1161, 1161, 1162, 1162, 1168, 1168, 1169, 1169, 1177, 1177, 1179, 1179, 1182, 1182, 1182, 1182, 1287, 1287, 1289, 1289, 1309, 1309, 1312, 1312, 1363, 1363, 1363, 1363, 1410, 1410, 1411, 1411, 1461, 1461, 1464, 1464, 1471, 1471, 1472, 1472, 1506, 1506, 1507, 1507, 1594, 1594, 1595, 1595, 1604, 1604, 1606, 1606, 1624, 1624, 1625, 1625, 1678, 1678, 1678, 1678, 2463, 2463, 2468, 2468, 3160, 3160, 3160, 3160, 3175, 3175, 3175, 3175, 3185, 3185, 3185, 3185, 3197, 3197, 3197, 3197], "q = (1/2, 1/2, 1/2)": [46, 46, 46, 46, 52, 52, 52, 52, 72, 72, 72, 72, 90, 90, 90, 90, 99, 99, 99, 99, 113, 113, 113, 113, 123, 123, 123, 123, 132, 132, 132, 132, 149, 149, 149, 149, 163, 163, 163, 163, 179, 179, 179, 179, 195, 195, 195, 195, 218, 218, 218, 218, 235, 235, 235, 235, 281, 281, 281, 281, 346, 346, 346, 346, 375, 375, 375, 375, 420, 420, 420, 420, 441, 441, 441, 441, 564, 564, 564, 564, 599, 599, 599, 599, 661, 661, 661, 661, 696, 696, 696, 696, 732, 732, 732, 732, 782, 782, 782, 782, 804, 804, 804, 804, 818, 818, 818, 818, 824, 824, 824, 824, 861, 861, 861, 861, 910, 910, 910, 910, 984, 984, 984, 984, 1021, 1021, 1021, 1021, 1059, 1059, 1059, 1059, 1099, 1099, 1099, 1099, 1161, 1161, 1161, 1161, 1168, 1168, 1168, 1168, 1177, 1177, 1177, 1177, 1182, 1182, 1182, 1182, 1288, 1288, 1288, 1288, 1311, 1311, 1311, 1311, 1363, 1363, 1363, 1363, 1410, 1410, 1410, 1410, 1462, 1462, 1462, 1462, 1471, 1471, 1471, 1471, 1507, 1507, 1507, 1507, 1595, 1595, 1595, 1595, 1606, 1606, 1606, 1606, 1624, 1624, 1624, 1624, 1677, 1677, 1677, 1677, 2469, 2469, 2469, 2469, 3160, 3160, 3160, 3160, 3175, 3175, 3175, 3175, 3185, 3185, 3185, 3185, 3197, 3197, 3197, 3197]}, "dispersion_cm-1": {"(ζ, 0, 0)": {"ζ = 0": [0, 0, 0, 46, 50, 57, 58, 64, 64, 65, 68, 73, 76, 76, 85, 87, 90, "…", 3186, 3197, 3197, 3197, 3198], "ζ = 1/4*": [19, 21, 31, 46, 49, 51, 60, 62, 63, 63, 68, 70, 75, 77, 78, "…", 3186, 3197, 3197, 3197, 3198], "ζ = 1/2": [35, 35, 39, 39, 52, 52, 56, 56, 64, 64, 68, 68, 75, 75, 77, 77, 88, 88, 93, 93, 100, 100, 114, 114, 127, 127, 132, 132, 137, 137, "…", 3175, 3175, 3185, 3185, 3186, 3186, 3197, 3197, 3198, 3198]}, "(0, ζ, 0)": {"ζ = 0": [0, 0, 0, 46, 48, 58, 58, 64, 64, 66, 68, 73, 74, 77, 86, 87, 88, "…", 3186, 3197, 3197, 3197, 3198], "ζ = 1/4*": [12, 15, 20, 39, 45, 49, 62, 62, 64, 68, 71, 74, 77, 78, 85, "…", 3186, 3197, 3197, 3197, 3198], "ζ = 1/2": [22, 25, 28, 29, 41, 47, 60, 62, 65, 68, 69, 72, 78, 81, 84, "…", 3186, 3197, 3197, 3197, 3198]}, "(0, 0, ζ)": {"ζ = 0": [0, 0, 0, 46, 48, 57, 58, 64, 65, 65, 68, 73, 74, 76, 85, 87, 88, "…", 3186, 3197, 3197, 3197, 3198], "ζ = 1/4*": [21, 29, 42, 48, 51, 56, 58, 58, 65, 68, 70, 70, 79, 85, 86, "…", 3186, 3197, 3197, 3197, 3198], "ζ = 1/2": [37, 37, 49, 49, 55, 55, 56, 56, 73, 73, 74, 74, 83, 83, 88, 88, 97, 97, 102, 102, 107, 107, 113, 113, 126, 126, 127, 127, 132, 132, "…", 3175, 3175, 3185, 3185, 3185, 3185, 3197, 3197, 3197, 3197]}}, "density_of_states": {"bin_width_cm-1": 200, "percent_of_modes": [22, 10, 7, 8, 11, 13, 6, 9, 5, 0, 0, 0, 2, 0, 0, 7]}, "mean_frequency_cm-1": 969, "mean_frequency_by_element_cm-1": {"K": 124, "H": 1648, "C": 890, "O": 490}, "debye_temperature_of_the_mean_frequency_K": 1859, "widest_gap_cm-1": 753, "branch_groups": [{"branches": 56, "range_cm-1": [0, 244], "kinetic_energy_percent": {"O": 42, "C": 33, "K": 21}}, {"branches": 4, "range_cm-1": [277, 294], "kinetic_energy_percent": {"O": 46, "C": 45}}, {"branches": 4, "range_cm-1": [343, 350], "kinetic_energy_percent": {"O": 60, "C": 38}}, {"branches": 4, "range_cm-1": [369, 383], "kinetic_energy_percent": {"C": 49, "O": 40, "H": 10}}, {"branches": 8, "range_cm-1": [417, 457], "kinetic_energy_percent": {"C": 57, "O": 31, "H": 12}}, {"branches": 4, "range_cm-1": [560, 566], "kinetic_energy_percent": {"C": 56, "O": 33, "H": 10}}, {"branches": 4, "range_cm-1": [596, 601], "kinetic_energy_percent": {"C": 64, "H": 18, "O": 17}}, {"branches": 4, "range_cm-1": [658, 664], "kinetic_energy_percent": {"C": 76, "O": 16}}, {"branches": 4, "range_cm-1": [686, 705], "kinetic_energy_percent": {"C": 60, "O": 33}}, {"branches": 4, "range_cm-1": [731, 735], "kinetic_energy_percent": {"C": 74, "H": 16, "O": 10}}, {"branches": 4, "range_cm-1": [774, 788], "kinetic_energy_percent": {"C": 60, "H": 26, "O": 14}}, {"branches": 4, "range_cm-1": [797, 807], "kinetic_energy_percent": {"C": 51, "H": 33, "O": 16}}, {"branches": 8, "range_cm-1": [817, 825], "kinetic_energy_percent": {"C": 64, "O": 18, "H": 17}}, {"branches": 4, "range_cm-1": [859, 863], "kinetic_energy_percent": {"C": 50, "O": 46}}, {"branches": 4, "range_cm-1": [905, 913], "kinetic_energy_percent": {"H": 67, "C": 33}}, {"branches": 4, "range_cm-1": [977, 988], "kinetic_energy_percent": {"H": 71, "C": 28}}, {"branches": 4, "range_cm-1": [1019, 1022], "kinetic_energy_percent": {"H": 77, "C": 23}}, {"branches": 4, "range_cm-1": [1057, 1060], "kinetic_energy_percent": {"C": 64, "H": 35}}, {"branches": 4, "range_cm-1": [1097, 1101], "kinetic_energy_percent": {"C": 68, "H": 21, "O": 11}}, {"branches": 16, "range_cm-1": [1160, 1183], "kinetic_energy_percent": {"H": 65, "C": 27}}, {"branches": 4, "range_cm-1": [1286, 1290], "kinetic_energy_percent": {"H": 63, "C": 35}}, {"branches": 4, "range_cm-1": [1300, 1346], "kinetic_energy_percent": {"C": 51, "H": 25, "O": 24}}, {"branches": 4, "range_cm-1": [1362, 1365], "kinetic_energy_percent": {"C": 96}}, {"branches": 4, "range_cm-1": [1403, 1422], "kinetic_energy_percent": {"C": 61, "O": 29, "H": 10}}, {"branches": 8, "range_cm-1": [1458, 1475], "kinetic_energy_percent": {"H": 50, "C": 46}}, {"branches": 4, "range_cm-1": [1505, 1509], "kinetic_energy_percent": {"C": 68, "H": 31}}, {"branches": 12, "range_cm-1": [1586, 1625], "kinetic_energy_percent": {"C": 83, "O": 11}}, {"branches": 4, "range_cm-1": [1669, 1702], "kinetic_energy_percent": {"C": 66, "O": 29}}, {"branches": 4, "range_cm-1": [2455, 2518], "kinetic_energy_percent": {"H": 90}}, {"branches": 4, "range_cm-1": [3160, 3161], "kinetic_energy_percent": {"H": 92}}, {"branches": 4, "range_cm-1": [3174, 3175], "kinetic_energy_percent": {"H": 92}}, {"branches": 4, "range_cm-1": [3185, 3186], "kinetic_energy_percent": {"H": 91}}, {"branches": 4, "range_cm-1": [3197, 3198], "kinetic_energy_percent": {"H": 92}}], "zero_point_energy_meV_per_atom": 180.2, "vibrational_free_energy_meV_per_atom": {"50 K": 180, "100 K": 178, "200 K": 172, "298 K": 161, "600 K": 106, "1000 K": -5}, "vibrational_entropy_J_per_K_mol_atoms": {"50 K": 1.6, "100 K": 4.2, "200 K": 8.7, "298 K": 12.4, "600 K": 21.9, "1000 K": 31.4}, "isochoric_heat_capacity_J_per_K_mol_atoms": {"50 K": 2.6, "100 K": 5.1, "200 K": 8.1, "298 K": 10.6, "600 K": 16.6, "1000 K": 20.4}, "isochoric_specific_heat_at_298_K_J_per_g_K": 0.938, "mean_on_site_force_constant_N_per_m": {"K": 43, "H": 218, "C": 805, "O": 444}, "rms_displacement_along_one_axis_at_298_K_Å": null, "rms_displacement_along_one_axis_at_0_K_Å": null, "rms_displacement_by_axis_at_298_K_Å": null}, "structure": {"cell": {"a": 9.493, "b": 13.056, "c": 6.332}, "sites": [["K", "4a", 0.095, 0.0368, 0.0106], ["H", "4a", 0.0496, 0.5325, 0.1375], ["H", "4a", 0.1194, 0.7829, 0.2048], ["H", "4a", 0.1501, 0.5888, 0.5888], ["H", "4a", 0.2602, 0.4763, 0.3397], ["H", "4a", 0.2697, 0.3029, 0.492], ["C", "4a", 0.0534, 0.4565, 0.2065], ["C", "4a", 0.063, 0.2611, 0.387], ["C", "4a", 0.056, 0.7076, 0.7733], ["C", "4a", 0.059, 0.6104, 0.6815], ["C", "4a", 0.0712, 0.1589, 0.4957], ["C", "4a", 0.1711, 0.4252, 0.3204], ["C", "4a", 0.1767, 0.3276, 0.4071], ["C", "4a", 0.177, 0.7788, 0.7469], ["O", "4a", -0.0016, 0.8527, 0.1657], ["O", "4a", 0.1481, 0.0917, 0.4165], ["O", "4a", 0.1621, 0.8723, 0.7435], ["O", "4a", 0.2013, 0.7317, 0.2284]], "relaxed_in": "r²SCAN+rVV10", "starting_structure": "a measured one from the Crystallography Open Database"}, "ground_state": {"method": "r²SCAN+rVV10", "program": "dft", "energy_above_hull_meV_per_atom": 163, "magnetic_order": "none"}, "notes_on_the_results": {"notes": ["The optical frequencies at Γ are without the shift of the longitudinal modes, which takes none above the highest.", "The zone's boundary is listed only where a wave doubles the cell. The softest mode there has 43% of its kinetic energy on O, 28% on C and 28% on K, and moves the atoms mostly along c. O moves furthest.", "A mode at Γ or on the zone's boundary is too soft, beside the calculation's noise, to be sure of its frequency or that it's real, so the displacements are unsettled and may be far off, and the sums at 50 to 200 K are less sure than the rest."]}, "run_times": {"this_property": ["r²SCAN+rVV10 single point, 487 runs: from 14 s (72 atoms, 16 k-points) to 2.1 min (144 atoms, 8 k-points) on 16 vCPUs (Intel Xeon), summing to 4.9 h.", "r²SCAN DFPT permittivity and Born charges with their ground state (72 atoms, 12 k-points, further k-points of its own for the field's response): 62 s on 16 vCPUs (Intel Xeon).", "phonopy, phonon spectrum and thermal properties from given force constants (72 atoms): 16 s on 4 vCPUs (AMD EPYC).", "phonopy, phonon density of states from given force constants (72 atoms): 5 s on 4 vCPUs (AMD EPYC).", "phonopy, phonon dispersion from given force constants (72 atoms): 3 s on 4 vCPUs (AMD EPYC).", "Together these used 79 vCPU-hours."]}}